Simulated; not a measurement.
{"material": "amorphous Sn₇₉Zn₁₄In₇ oxide", "family": "amorphous oxide semiconductors", "design": {"base": "Sn", "second": "In", "second_percent": 7, "third": "Zn", "third_percent": 14, "fourth": null, "fourth_percent": 0}, "nominal_atomic_percent": {"In": 2.48, "O": 64.6, "Sn": 27.96, "Zn": 4.96}, "method": "One cell of this glass, which learned potentials quenched from the melt and DFT then relaxed. One cell's values scatter about the glass's. Springs kept the hot anions from pairing. So fast a quench leaves more disorder than a real glass has, and the composition may really crystallise or unmix. VASP then calculated the cells in r²SCAN+rVV10 at one k-point, without spin. A cell counts as relaxed if no force is over 0.15 eV/Å. A learned potential proposes how the ions follow a strain or a field, and directions in which it slides are pinned. That can leave one cell's modulus a fifth too high. The moduli are Voigt's averages, an upper bound. Neighbours are counted within 1.32 times the cation's usual distance to its three nearest anions, and their means are over the cations. The mean bond length averages each kind of bond's median. The formation energy is from the elements' crystals and molecules, whose runs had their own cutoff and k-meshes, with no correction. The electrons' responses are plain r²SCAN's. The spectrum is of independent electrons on a finer mesh, with the empty bands raised by HSE06's shift. Tauc's line is fitted where α is 30,000 to 200,000 per cm, and no gap is given where it ends well below the cells' lowest transitions. The index is at 633 nm, from ε∞ in a finite field, with that spectrum's dispersion.", "check_against_measurements": {"summary": "Against measurements on dense films and bulk glasses of oxides and oxynitrides, this method's mean error, and its root-mean-square error in a change, were: density 1% low and 5% (45 cases); Young's modulus 18% low and 21% (29 cases); index 1% high and 3% (34 cases); dielectric constant κ 3% low and 37% (76 cases); Tauc gap 13% low and 23% (31 cases, and 1 with no value). Over amorphous materials of all sorts, they were 1% high and 2% for 50 bond lengths, and 1% high and 13% for 53 coordination numbers. No formation energy or thermal conductivity was compared.", "properties": {"density": {"bar": "met", "least_change_taken_as_resolved": "12%"}, "Young's modulus": {"bar": "missed, with an error in a change of 21% (23% among films), against a bar of 11% and 64% for predicting no change", "least_change_taken_as_resolved": "26%"}, "refractive index": {"bar": "missed, with an error in a change of 4.1% among films, against a bar of 3.5% and 19% for predicting no change", "least_change_taken_as_resolved": "7%"}, "dielectric constant κ": {"bar": "missed, with an error in a change of 37% (45% among films), against a bar of 15% and 90% for predicting no change", "least_change_taken_as_resolved": "57%"}, "mean bond length": {"bar": "missed, with an error in a change of 2.7% among films, against a bar of 2% and 22% for predicting no change", "least_change_taken_as_resolved": "4%"}, "mean coordination number": {"bar": "missed, with an error in a change of 13% (15% among films), against a bar of 10% and 69% for predicting no change", "least_change_taken_as_resolved": "17%"}}}, "atoms_in_the_cell": {"In": 2, "O": 64, "Sn": 28, "Zn": 5}, "density_g_per_cm3": 6.405, "youngs_modulus_gpa": 112.447, "mean_coordination": 5.743, "mean_bond_length_angstrom": 2.068, "formation_energy_ev_per_atom": -1.732, "bulk_modulus_gpa": 111.503, "shear_modulus_gpa": 42.212, "failures": [], "structure_from_the_learned_potential": {"cubic_cell_side_angstrom": 10.854, "positions_angstrom": {"In": [[8.751, 3.508, 4.959], [6.22, 3.62, 2.5]], "O": [[2.073, 6.838, 10.514], [7.519, 5.953, 8.601], [4.781, 10.618, 1.029], [6.938, 7.752, 5.915], [10.243, 4.614, 0.608], [8.288, 4.035, 2.572], [8.321, 5.958, 4.717], [10.604, 5.894, 8.858], [6.537, 9.519, 8.396], [3.389, 1.504, 9.49], [0.818, 10.838, 3.791], [10.544, 4.089, 3.829], [4.043, 7.566, 1.79], [2.489, 5.636, 7.817], [3.755, 9.357, 9.773], [3.891, 3.226, 6.275], [7.561, 5.777, 0.676], [0.941, 8.22, 1.229], [7.407, 10.767, 0.688], [8.086, 8.057, 2.459], [8.642, 1.632, 6.103], [0.12, 0.548, 6.184], [10.317, 6.645, 2.699], [4.86, 4.65, 1.278], [0.786, 1.788, 1.606], [10.679, 6.517, 5.879], [9.071, 7.983, 7.779], [2.672, 4.031, 10.685], [4.769, 3.947, 9.17], [6.461, 3.913, 4.688], [7.874, 3.629, 9.542], [6.139, 0.981, 9.303], [9.313, 1.845, 3.597], [3.022, 9.207, 5.486], [1.106, 3.116, 7.82], [3.533, 2.319, 1.762], [5.329, 9.347, 3.632], [2.739, 0.544, 7.281], [9.701, 7.204, 10.777], [6.629, 8.342, 0.153], [3.099, 1.256, 4.374], [4.268, 6.543, 4.72], [8.273, 9.968, 6.221], [8.72, 1.15, 8.682], [6.313, 6.042, 2.923], [10.004, 10.111, 1.813], [9.367, 1.916, 0.532], [6.513, 2.601, 7.117], [9.716, 3.856, 6.854], [9.647, 9.699, 10.113], [1.667, 7.597, 3.827], [1.652, 5.281, 2.343], [5.746, 0.352, 6.056], [4.886, 6.654, 9.962], [1.29, 8.983, 8.53], [5.512, 5.502, 6.838], [6.17, 2.396, 0.725], [2.67, 9.701, 2.506], [0.466, 0.936, 9.205], [7.661, 10.506, 3.692], [5.745, 1.761, 3.44], [1.796, 10.539, 0.246], [9.983, 9.025, 4.556], [1.774, 4.828, 5.495]], "Sn": [[2.248, 10.698, 9.065], [10.312, 1.914, 7.572], [8.876, 5.361, 10.007], [10.079, 3.031, 2.147], [7.665, 1.762, 10.374], [6.139, 0.001, 2.484], [2.01, 0.011, 5.54], [3.639, 8.275, 3.849], [9.035, 7.756, 5.804], [2.374, 0.887, 2.538], [0.754, 5.789, 4.129], [6.439, 4.29, 8.141], [6.205, 6.037, 5.009], [5.296, 2.198, 5.404], [3.333, 5.535, 9.572], [8.524, 8.992, 0.814], [0.583, 6.241, 0.926], [9.333, 0.198, 4.772], [0.43, 8.989, 3.008], [0.59, 4.986, 7.191], [5.666, 6.591, 0.942], [4.304, 2.693, 10.746], [10.531, 8.09, 9.074], [5.688, 9.991, 10.162], [2.831, 8.714, 0.629], [10.725, 0.404, 0.224], [7.217, 0.512, 7.436], [8.357, 6.102, 2.6]], "Zn": [[3.023, 4.22, 1.814], [2.969, 2.473, 7.774], [7.027, 7.734, 8.073], [3.571, 5.21, 6.18], [6.533, 9.59, 5.141]]}}, "structure_relaxed_by_dft": {"cubic_cell_side_angstrom": 10.833, "positions_angstrom": {"In": [[8.724, 3.512, 4.951], [6.206, 3.596, 2.493]], "O": [[2.057, 6.841, 10.466], [7.508, 5.928, 8.582], [4.769, 10.586, 1.016], [6.924, 7.731, 5.891], [10.228, 4.603, 0.616], [8.266, 4.021, 2.571], [8.301, 5.917, 4.721], [10.585, 5.874, 8.851], [6.516, 9.49, 8.368], [3.388, 1.504, 9.475], [0.829, 10.797, 3.783], [10.515, 4.103, 3.814], [4.028, 7.536, 1.777], [2.474, 5.637, 7.792], [3.743, 9.337, 9.738], [3.878, 3.239, 6.272], [7.553, 5.759, 0.676], [0.948, 8.206, 1.233], [7.4, 10.747, 0.684], [8.081, 8.05, 2.462], [8.628, 1.642, 6.087], [0.121, 0.557, 6.171], [10.302, 6.651, 2.702], [4.85, 4.642, 1.284], [0.799, 1.793, 1.619], [10.658, 6.511, 5.875], [9.047, 7.959, 7.776], [2.662, 4.034, 10.665], [4.776, 3.95, 9.16], [6.398, 3.902, 4.664], [7.878, 3.608, 9.519], [6.124, 0.979, 9.279], [9.311, 1.841, 3.589], [3.055, 9.197, 5.482], [1.087, 3.115, 7.82], [3.537, 2.312, 1.765], [5.335, 9.294, 3.601], [2.74, 0.562, 7.264], [9.682, 7.192, 10.763], [6.618, 8.322, 0.153], [3.114, 1.254, 4.383], [4.244, 6.513, 4.7], [8.263, 9.959, 6.223], [8.701, 1.139, 8.665], [6.305, 6.06, 2.917], [9.983, 10.09, 1.809], [9.354, 1.915, 0.538], [6.494, 2.583, 7.078], [9.672, 3.864, 6.859], [9.638, 9.685, 10.089], [1.659, 7.596, 3.846], [1.669, 5.306, 2.345], [5.717, 0.334, 6.043], [4.88, 6.651, 9.938], [1.275, 8.99, 8.476], [5.516, 5.51, 6.832], [6.165, 2.395, 0.717], [2.697, 9.683, 2.5], [0.464, 0.941, 9.189], [7.656, 10.488, 3.686], [5.737, 1.733, 3.427], [1.798, 10.523, 0.249], [9.952, 9.0, 4.56], [1.753, 4.782, 5.482]], "Sn": [[2.248, 10.686, 9.044], [10.281, 1.912, 7.563], [8.861, 5.346, 9.987], [10.066, 3.028, 2.144], [7.656, 1.75, 10.356], [6.134, 10.812, 2.472], [2.006, 10.832, 5.538], [3.631, 8.252, 3.837], [9.012, 7.735, 5.807], [2.386, 0.874, 2.538], [0.761, 5.783, 4.127], [6.437, 4.265, 8.109], [6.182, 6.015, 4.99], [5.235, 2.167, 5.378], [3.326, 5.534, 9.541], [8.514, 8.969, 0.806], [0.591, 6.23, 0.917], [9.317, 0.202, 4.762], [0.397, 8.948, 3.004], [0.576, 4.979, 7.177], [5.657, 6.576, 0.942], [4.3, 2.696, 10.725], [10.517, 8.079, 9.057], [5.672, 9.964, 10.126], [2.835, 8.707, 0.629], [10.712, 0.409, 0.229], [7.194, 0.508, 7.417], [8.346, 6.09, 2.602]], "Zn": [[3.007, 4.206, 1.82], [2.949, 2.493, 7.769], [6.966, 7.69, 8.048], [3.556, 5.221, 6.159], [6.515, 9.563, 5.128]]}}, "run_times": ["melt and quench on the learned potential PET-MAD-S 1.6 (with VASP's single points, to correct its pressure), 6 runs (99 to 101 atoms): 3,263 to 4,565 s each on 16 vCPUs (AMD EPYC).", "r²SCAN+rVV10 relaxation in VASP, 6 runs (99 to 101 atoms): 724 to 2,642 s each on 16 vCPUs (AMD EPYC, Intel Xeon).", "r²SCAN response to a field in VASP, 4 runs (99 to 101 atoms): 1,753 to 8,351 s each on 16 vCPUs (AMD EPYC, Intel Xeon).", "r²SCAN+rVV10 force constants in VASP, 4 runs (99 to 101 atoms): 1,386 to 1,816 s each on 16 vCPUs (AMD EPYC, Intel Xeon).", "r²SCAN+rVV10 elastic constants in VASP, 6 runs (99 to 101 atoms): 2,137 to 3,447 s each on 16 vCPUs (AMD EPYC, Intel Xeon).", "HSE06 levels in VASP, 4 runs (99 to 101 atoms): 276 to 396 s each on 16 vCPUs (AMD EPYC).", "r²SCAN optical spectrum in VASP, 4 runs (99 to 101 atoms): 1,193 to 2,540 s each on 16 vCPUs (AMD EPYC, Intel Xeon)."]}